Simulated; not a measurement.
{"formula": "PbTiO3", "space_group": "P2/c", "property": "surface energy and band edges", "of": {"face": "(1 1 0)", "termination": "O, with PbTi at 1.73 Å beneath it as cut"}, "method": {"name": "r²SCAN on a slab, with HSE06 for the band edges that are marked so", "program": "dft", "known_error": "In our tests on ten faces, ionisation energies were on average 0.4 eV off in HSE06 and 0.8 in r²SCAN, and up to 1.1 and 1.7 too low (MgO), and seven faces' affinities 0.3 and 0.4 eV off on average, and up to 0.9 and 1.2; the surface energy is untested."}, "notes": ["The cut isn't flat, but goes round some atoms.", "The cut breaks 8.8 Pb–O (2.25 to 2.49 Å) bonds per nm², for the two new faces together.", "The slab is bare and stoichiometric. A learned potential (PET-OMat) chose its cut and starting positions, from which r²SCAN relaxed it, with its middle held. A reconstruction may have been missed.", "The remaining notes are on the crystal's structure and ground state.", "In a wide-gap oxide of Ti, V, Nb, Ta, Mo or W, the gap in r²SCAN is typically 0 to 15% below the measured edge of absorption, by our tests.", "With spin–orbit coupling a gap in r²SCAN is usually too narrow, so it needn't be nearer the real one than the gap without."], "caution": "Some of these results are doubtful; see the notes after them.", "values": {"surface_energy_J_per_m2": 0.6, "ionisation_energy_eV": 6.37, "electron_affinity_eV": 3.23, "ionisation_energy_hse06_eV": 6.78, "electron_affinity_hse06_eV": 2.89, "gap_at_face_eV": 3.14, "tensile_surface_stress_averaged_over_directions_N_per_m": 1.4, "outer_atoms_move_out_from_slab_middle_A": {"O": -1.0}}, "measured": ["Measured on PbTiO3 (P4mm): ionisation energy 6.9 eV (valence band maximum relative to vacuum)."], "structure": {"cell": {"a": 5.68, "b": 5.169, "c": 6.022, "beta": 105.38}, "sites": [["Pb", "2e", 0, 0.2089, 0.25], ["Ti", "2f", 0.5, 0.706, 0.25], ["O", "2b", 0.5, 0.5, 0], ["O", "4g", 0.2293, 0.1032, 0.6521]], "relaxed_in": "r²SCAN", "starting_structure": "a calculated one from the Alexandria database", "slab": {"atoms": 50, "thickness_A": 18.8, "surface_cell": {"a": 6.02, "b": 7.68, "gamma": 78.7}}}, "ground_state": {"method": "r²SCAN", "program": "dft", "energy_above_hull_meV_per_atom": 52, "magnetic_order": "none"}, "notes_on_the_results": {"notes": ["Relaxing moves O atoms by up to 1.4 Å, so the values are of a face that has rearranged, and may no longer end as it was cut.", "The values leave out spin–orbit coupling, which takes the crystal's gap from 3.14 to 3.03 eV, and can move both band edges.", "The remaining notes are on the crystal's structure and ground state.", "The crystal's relaxation began in space group C2/c with 20 atoms in the primitive cell, and ended within 0.03 Å of the higher symmetry of space group P2/c.", "The crystal lies 52 meV per atom above another structure of this formula, a measured one (COD 2107521) in space group P4mm."]}, "run_times": {"this_property": ["The learned potential PET-OMat, first guess at the structure, which DFT may not use (10 atoms): 8 s on 4 vCPUs (AMD EPYC).", "The learned potential PET-OMat, screening and relaxations of candidate slabs, 3 runs (at most 128 atoms): from 65 s (1 face) to 9.7 min (13 faces) on 16 vCPUs (AMD EPYC), summing to 12 min.", "r²SCAN relaxation in a fixed cell, 6 runs (cell with vacuum): from 17 s (40 atoms, 12 k-points, 3 steps) to 75 s (40 atoms, 9 k-points, 9 steps) on 16 vCPUs, summing to 4.4 min.", "r²SCAN single point, 6 runs (cell with vacuum): from 14 s to 34 s (both of those: 40 atoms, 16 k-points) on 16 vCPUs, summing to 2.4 min.", "r²SCAN single point, 6 runs: from 9 s (10 atoms, 80 k-points) to 33 s (30 atoms, 6 k-points, cell with vacuum) on 4 vCPUs (Intel Xeon), summing to 2.0 min.", "r²SCAN single point with band energies, 3 runs (cell with vacuum): from 39 s to 58 s (both of those: 40 atoms, 16 k-points, bands at 29 k-points) on 16 vCPUs (Intel Xeon), summing to 2.4 min.", "r²SCAN single point with band energies, 2 runs (10 atoms, bands at 1 k-point): 6 s (30 k-points) and 7 s (40 k-points) on 4 vCPUs (Intel Xeon).", "HSE06 single point with band energies (10 atoms, 30 k-points, bands at 3 k-points): 13 s on 16 vCPUs (AMD EPYC).", "HSE06 single point, 3 runs (30 atoms, cell with vacuum): from 28 s (4 k-points) to 75 s (6 k-points) on 16 vCPUs (Intel Xeon), summing to 2.5 min.", "Together these used 6.5 vCPU-hours.", "These runs were for 3 cuts of its faces together."]}}